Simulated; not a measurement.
{"formula": "Ca2LaSiN", "space_group": "P4/mmm", "property": "optical response and colour of a metal", "method": {"name": "r²SCAN", "program": "dft", "known_error": "In our tests on 21 metals, its reflectance near 633 nm missed the measured one by 4 percentage points in the median, but by 19 to 28 in copper, TiN and AuAl₂, and in an earlier test by 38 in VN."}, "notes": ["The spectrum is that of independent particles, without local fields or spin–orbit coupling. The free electrons' damping isn't calculated, but taken as 0.1 eV. The transitions between bands are smeared by 0.1 eV, and their lifetimes, which would smooth peaks and dips, are left out.", "A reflectance is a flat surface's at normal incidence, and the colour is that of its mirror reflection in daylight. They and ε are means over polarisations. The film is free-standing and has that mean ε, and the sunlight is AM1.5G. The sphere is far smaller than the wavelength, and a value for a range is a mean over photon energy.", "r²SCAN misplaces the f levels of La, so the transitions from or to them are unreliable."], "caution": "Some of these results are doubtful; see the notes after them.", "values": {"unscreened_plasma_energy_of_free_electrons_eV": null, "polarisation_of_plasmon_and_onset": "none, as they are those of the mean ε", "lowest_plasmon_eV": null, "interband_onset_eV": null, "reflectance_percent": {"450 nm": 38, "550 nm": 36, "633 nm": 35, "650 nm": 35}, "permittivity_at_633_nm": {"ε1": 9.8, "ε2": 8.1}, "interband_ε2": {"0.5 eV": 11, "0.75 eV": 9.6, "1 eV": 8.4, "1.25 eV": 7.9, "1.5 eV": 7.6, "2 eV": 8.2, "3 eV": 12, "5 eV": 7.0}, "colour_CIELAB": {"L*": 66, "a*": 0, "b*": -3, "C*": 3}, "sunlight_absorbed_by_an_opaque_piece_percent": 64, "daylight_through_a_10_nm_film_percent": 41, "width_of_hyperbolic_range_eV": 0.0, "absorption_of_a_small_sphere_in_water_um2_per_um3": {"400 to 700 nm": 11, "700 to 1350 nm": 4.6}, "mean_interband_ε2_from_800_to_2500_nm": 8.8}, "structure": {"cell": {"a": 4.793, "c": 5.008}, "sites": [["Ca", "2e", 0, 0.5, 0.5], ["La", "1a", 0, 0, 0], ["Si", "1c", 0.5, 0.5, 0], ["N", "1b", 0, 0, 0.5]], "relaxed_in": "r²SCAN", "starting_structure": "a calculated one from the Open Quantum Materials Database"}, "ground_state": {"method": "r²SCAN", "program": "dft", "energy_above_hull_meV_per_atom": 0, "magnetic_order": "none"}, "notes_on_the_results": {"notes": ["In this method it is a semimetal, whose few free carriers depend on how the Fermi level is smeared. Their plasma energy comes out about 0.8 eV (0.9 across c and 0.4 along c), which is too rough to count as a value, and the plasmon gets none either.", "Up to 8 eV, the mean ε₂ of the transitions between bands has local peaks of 14 at 3.4 eV and 3.4 at 7.1 eV. It is already over 1 at 0.3 eV, the lowest energy that is looked at, so no onset is given.", "The absorption of a small sphere of it in water has no strong, clear peak between 0.5 and 5 eV, but rises to 65 μm² per μm³ by 5 eV. The sphere's plasmon needs ε₁ near −3.5 and a small ε₂.", "From 4.38 eV to 5.02 eV, ε₁ is negative for one polarisation and positive for another, and that is the widest of several such stretches. But to count as hyperbolic it has to be larger in size than ε₂ in both, and no such range is 0.05 eV wide. Within that stretch it comes nearest at 4.57 eV, where ε is −1.9 + 7.7i across c and 1.8 + 7.1i along c.", "The remaining notes are on the crystal's structure and ground state.", "The ground state's bands, in r²SCAN, touch or overlap only slightly, and that functional can close a real gap."]}, "run_times": {"this_property": ["r²SCAN single point with independent-particle optics (5 atoms, 500 k-points, 55 empty bands, k·p interpolation between the k-points): 7.4 min on 4 vCPUs (AMD EPYC)."]}}